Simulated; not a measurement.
{"formula": "AlSbO3", "space_group": "R-3", "property": "lattice thermal conductivity", "of": {"temperature_K": 600}, "method": {"name": "the phonons' Boltzmann equation with three-phonon, four-phonon and isotope scattering, and wave-like tunnelling between branches, on forces from r²SCAN+rVV10", "program": "The DFT code, phono3py 4.13 and FourPhonon 1.3, with our own scripts for the force constants", "known_error": "In our test of r²SCAN+rVV10 near 300 K on 14 crystals of layers or chains, and none of molecules, it was typically a factor of 1.4 from the measured value, and mostly too high."}, "notes": ["The conductivity is a mean over directions, for the perfect lattice as it is at 0 K, whether or not that survives to this temperature.", "The force constants were fitted to the forces in 142 randomly displaced supercells, with Born charges found by perturbation theory with r²SCAN.", "The strongest bonds set the cubic forces' share, which says little of a loosely held atom.", "The carriers' medians are weighted by the heat that each mode carries, and that of the free path needn't be the product of the other two. These medians follow whichever modes still carry the heat, so more scattering can raise them.", "Branches are counted from the lowest at each wavevector.", "The phonons' mesh has 1,089 wavevectors, and a listed mode's share of the heat is that of all its equivalent wavevectors together. The modes nearest Γ also stand for the longer waves that the mesh misses, so their shares, and those of the lowest frequencies, depend on the mesh.", "Tunnelling between branches is in the conductivity, and is left out of the shares of the heat and of the medians.", "The crystal is taken as perfectly ordered, and any mixing of its elements on one kind of site, as in a solid solution, would usually lower the conductivity, and greatly if their masses differ widely.", "Wavevectors q are in the reciprocal axes of the conventional cell.", "The values leave out spin–orbit coupling.", "The remaining notes are on the crystal's structure and ground state.", "The gap in r²SCAN+rVV10 is typically 20 to 30% too narrow, by our tests."], "caution": "Some of these results are doubtful; see the notes after them.", "structure": {"cell": {"a": 4.869, "c": 20.296}, "sites": [["Al", "6c", 0, 0, 0.1667], ["Sb", "6c", 0, 0, 0.4013], ["O", "18f", 0.0003, 0.3528, 0.5511]], "relaxed_in": "r²SCAN+rVV10", "starting_structure": "a calculated one from the Alexandria database"}, "values": {"conductivity_W_per_m_K": 12, "conductivity_by_axis_W_per_m_K": null, "isotopically_pure_conductivity_W_per_m_K": 12, "conductivity_in_100_nm_grains_W_per_m_K": 6.2, "frequency_below_which_heat_is_carried_in_100_nm_grains_cm-1": {"50%": 80, "90%": 329}, "percent_of_heat_by_the_lowest_three_branches_in_100_nm_grains": 74, "lattice_thermal_diffusivity_mm2_per_s": 4.6, "isochoric_heat_capacity_MJ_per_m3_K": 2.7, "heat_carriers": {"median_free_path_nm": 89, "median_speed_km_per_s": 3.3, "median_lifetime_ps": 20, "percent_of_heat_capacity_that_carries_half_the_heat": 0.72}, "frequency_below_which_heat_is_carried_cm-1": {"50%": 52, "90%": 223}, "percent_of_heat_by_frequency_cm-1": {"0 to 50": 43, "50 to 100": 38, "100 to 150": 5, "150 to 200": 3, "200 to 250": 3, "250 to 300": 2, "300 to 350": 2, "over 350": 5}, "percent_of_heat_by_branch": {"1": 19, "2": 24, "3": 42, "4": 0, "5": 0, "6": 1, "7 to 30": 13}, "modes_that_carry_the_most_heat": [{"branch": 3, "at": "q = (0, 0, 1/3)", "equivalent_wavevectors": 2, "frequency_cm-1": 12, "speed_km_per_s": 2.2, "lifetime_ps": 2000, "percent_of_heat": 7.3}, {"branch": 3, "at": "q = (1/11, 0, 0)", "equivalent_wavevectors": 6, "frequency_cm-1": 49, "speed_km_per_s": 6.6, "lifetime_ps": 41, "percent_of_heat": 5.5}, {"branch": 3, "at": "q = (0, 1/11, 1/3)", "equivalent_wavevectors": 6, "frequency_cm-1": 50, "speed_km_per_s": 6.4, "lifetime_ps": 36, "percent_of_heat": 3.6}, {"branch": 3, "at": "q = (1/11, 0, 1/3)", "equivalent_wavevectors": 6, "frequency_cm-1": 51, "speed_km_per_s": 6.4, "lifetime_ps": 36, "percent_of_heat": 3.6}, {"branch": 2, "at": "q = (1/11, 0, 0)", "equivalent_wavevectors": 6, "frequency_cm-1": 31, "speed_km_per_s": 4.2, "lifetime_ps": 53, "percent_of_heat": 2.9}, {"branch": 2, "at": "q = (0, 1/11, 1/3)", "equivalent_wavevectors": 6, "frequency_cm-1": 33, "speed_km_per_s": 4.1, "lifetime_ps": 51, "percent_of_heat": 2.1}, {"branch": 3, "at": "q = (1/11, 0, 2/3)", "equivalent_wavevectors": 6, "frequency_cm-1": 53, "speed_km_per_s": 6.0, "lifetime_ps": 29, "percent_of_heat": 2.0}, {"branch": 2, "at": "q = (1/11, 0, 1/3)", "equivalent_wavevectors": 6, "frequency_cm-1": 31, "speed_km_per_s": 4.0, "lifetime_ps": 48, "percent_of_heat": 1.9}], "heat_capacity_weighted_anharmonic_linewidth_percent_of_frequency": 2.5, "cubic_forces_at_classical_thermal_displacements_percent_of_harmonic": 20, "four_phonon_percent_of_heat_carrying_phonons_scattering": 4, "tunnelling_percent_of_conductivity": 3}, "ground_state": {"method": "r²SCAN+rVV10", "program": "dft", "energy_above_hull_meV_per_atom": 1, "magnetic_order": "none"}, "notes_on_the_results": {"notes": ["The values by direction aren't settled, since the mesh of phonons is too coarse for them.", "The conductivity would be 10% higher without four-phonon scattering, and 13% lower in the relaxation-time approximation.", "Our own correction for the longest sound waves, which phono3py's mesh samples poorly, gives 12% of the conductivity.", "The grains' walls are taken to scatter every phonon. The conductivity in grains includes 0.37 W/(m K) of tunnelling, which was calculated again with the walls' scattering added to the modes' widths.", "Tunnelling isn't calculated again for the mean values without four-phonon scattering and with one isotope of each element, but is held at 0.39 W/(m K).", "By the fitted force constants, the lowest optical mode at Γ is 149 cm⁻¹, moving the atoms mostly perpendicular to c, with 93% of its kinetic energy on Sb; and the lowest mode of the waves that double the cell, at q = (0, 0, 3/2), is 28 cm⁻¹, moving the atoms mostly perpendicular to c, with 61% of its kinetic energy on Sb, 25% on O and 14% on Al. Under 40 cm⁻¹ the fit can be off by tens of cm⁻¹, and can hide a weak instability. A mode can be low because its atoms are heavy, so these shares needn't show which atom is held most loosely.", "A separate calculation of its harmonic spectrum, by frozen waves, found no imaginary mode at its own wavevectors.", "The remaining notes are on the crystal's structure and ground state.", "Learned potentials relaxed some other structures of this formula and put them higher, and DFT didn't calculate them, so one may still be lower."]}, "run_times": {"this_property": ["Drawing of randomly displaced supercells: 1 s on 4 vCPUs (Intel Xeon).", "r²SCAN+rVV10 single point, 98 runs: from 8 s (30 atoms, 2×2×2 k-mesh) to 22 s (40 atoms, 2×2×2 k-mesh) on 4 vCPUs, summing to 24 min.", "r²SCAN+rVV10 single point, 48 runs (50 atoms): from 5 s to 16 s (both of those: 6 k-points) on 16 vCPUs (AMD EPYC), summing to 6.4 min.", "r²SCAN DFPT permittivity and Born charges with their ground state (10 atoms, 81 k-points, further k-points of its own for the field's response): 12 s on 16 vCPUs (AMD EPYC).", "phono3py and FourPhonon, phonon Boltzmann transport with three-phonon scattering and randomly sampled four-phonon processes, after a fit of force constants to given forces (10 atoms, 1,089 three-phonon q-points): 5.9 min on 16 vCPUs (AMD EPYC).", "Together these used 4.9 vCPU-hours."]}}